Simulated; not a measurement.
{"formula": "NaTl2MnBr5", "space_group": "Cmc2_1", "property": "altermagnetism and spin splitting", "method": {"name": "r²SCAN+U+rVV10 (U = 1.7 eV on Mn)", "program": "dft", "known_error": "Its classing of a given order agreed with a second analysis for all 137 antiferromagnets in our tests, and r²SCAN overstated the largest splitting by 40% in the one metal that we set against photoemission (Yang et al., arXiv:2405.12575)."}, "notes": ["These values belong to the calculated collinear order, which may well not be the real one, and another order would have others.", "The remaining notes are on the crystal's structure and ground state.", "In our tests on five chlorides and bromides, the gap in r²SCAN with a U was up to 1.5 eV too narrow.", "With spin–orbit coupling a gap in r²SCAN+U+rVV10 is usually too narrow, so it needn't be nearer the real one than the gap without.", "r²SCAN+U+rVV10 can choose the wrong magnetic order, or give one to a crystal that really has none."], "caution": "Some of these results are doubtful; see the notes after them.", "values": {"is_altermagnet": true, "largest_spin_moment_within_a_sphere_μB": 4.58, "wave_type": "d", "mean_splitting_in_the_top_1_eV_of_filled_states_eV": 0.007, "mean_splitting_in_the_bottom_1_eV_of_empty_states_eV": 0.011, "largest_splitting_in_those_filled_states_eV": 0.065, "is_clearly_below_other_sorts_of_order": false, "best_other_order_less_best_altermagnet_meV_per_magnetic_atom": -0.1}, "structure": {"cell": {"a": 4.097, "b": 18.215, "c": 14.711}, "sites": [["Na", "4a", 0, 0.0302, 0], ["Tl", "4a", 0, 0.3572, 0.1581], ["Tl", "4a", 0, 0.4082, 0.7888], ["Mn", "4a", 0, 0.2843, 0.4338], ["Br", "4a", 0, 0.0086, 0.6784], ["Br", "4a", 0, 0.1383, 0.4645], ["Br", "4a", 0, 0.1909, 0.054], ["Br", "4a", 0, 0.2313, 0.8084], ["Br", "4a", 0, 0.4274, 0.3865]], "relaxed_in": "r²SCAN+U+rVV10 (U = 1.7 eV on Mn)", "starting_structure": "a calculated one from the Alexandria database"}, "ground_state": {"method": "r²SCAN+U+rVV10", "program": "dft", "energy_above_hull_meV_per_atom": 57, "magnetic_order": "antiferromagnetic", "kind_of_order_is_decided_in_this_method": false}, "notes_on_the_results": {"notes": ["In the calculated order, spins are parallel out to 4.10 Å, and opposed in all of the Mn–Mn pairs at 7.74 Å and in none at 8.19 Å. The real crystal's pattern can be another.", "It is an altermagnet, of d-wave type. No translation or inversion takes one spin's atoms to the other's, but a twofold screw rotation does. So the two spins' bands are split, with a sign that changes across two surfaces through Γ. Of the orders that were searched, the best that isn't an altermagnet lies within 0.5 meV per Mn of it, which is too close to rank. That compares the best order of each sort on the structure and k-points of the search's rougher runs, and so leaves out what each gains by relaxing. The two oppose about the same shares of the near pairs of spins, so a list of orders by those shares may show them as one. An order that alternates from cell to cell is no altermagnet. For each of the 5 distinct ways to double the cell, the one that is most like this order was also run, with no atom moved from this order's own relaxed structure. The lowest of those, which alternates across the (010) planes, lies within 0.5 meV per Mn of it, which is too close to rank. The energy that is given for the best other order counts the lowest of the doubled cells too.", "The splittings leave out spin–orbit coupling, and are between each band and the same band of the other spin at its k-point. A mean splitting is over a mesh of 251 k-points that is skewed to keep off the planes where symmetry allows no splitting. The largest splitting found in the top 1 eV of the filled states is 0.065 eV, between −0.26 and −0.19 eV from the valence top, at a point near k = (0, 0.5, 0.33). Bands are paired in order of energy, which understates a splitting where they cross. Here k is in the reciprocal axes of the conventional cell.", "The remaining notes are on the crystal's structure and ground state.", "The magnetic order is undecided, since the lowest states are too close to rank with confidence.", "The gap depends on the order: in r²SCAN+U+rVV10 and on the same k-points, another state, with a net moment of 5.0 μB per formula unit, has a gap that is 0.07 eV narrower."]}, "run_times": {"this_property": ["r²SCAN+U+rVV10 single point with band energies (18 atoms, 80 k-points, bands at 125 k-points, spin-polarised): 45 s on 16 vCPUs (AMD EPYC).", "r²SCAN+U+rVV10 single point, 6 runs (spin-polarised): from 14 s (18 atoms, 80 k-points) to 72 s (36 atoms, 40 k-points) on 16 vCPUs, summing to 3.6 min.", "Together these used 70 vCPU-minutes."]}}